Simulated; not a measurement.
{"formula": "LaOF", "space_group": "Pnma", "property": "orbital make-up of the electronic states", "method": {"name": "r²SCAN, with Löwdin's projections of the states", "program": "our DFT code", "known_error": "In our tests on 61 crystals, our DFT code and VASP agreed within 0.05 eV on a centre and 1 point on a share nine times in ten, but another choice of orbitals often changes a share by 10 to 60% of itself, and typically moves a centre by 0.1 eV, or by 0.3 for an early metal's d and 0.7 for a metal's p."}, "notes": ["Our DFT code projects the states on free atoms' orbitals, made orthogonal by Löwdin's method, and our own script averages over energy, so counts and shares are approximate.", "A shell's centre is the mean energy of the middle 80% of its filled states, over all its element's atoms, and its marks are the means around their 10% and 90% points. Its count includes its share of the bonds, so a formally empty shell has one too.", "What a shell has below the lowest energy that is counted, as in the 2s bands of N, O and F, is left out, so its count can be short.", "Energies are from the valence-band top, and states are counted down to −12 eV. A shell may have gaps between its marks, so its centre is a mean and needn't be a level. Weight in a distant band can pull a mark far out, and the centre too.", "The shares of the highest filled and the lowest empty state are means over any states that are degenerate with them. Those within 0.3 eV can differ, since a flatter band nearby can outweigh that state.", "The rest of the states lies in shells that aren't named, such as most elements' outer s, or in no orbital, as between the atoms. Most metals' empty p shells aren't projected on, so their neighbours' counts and shares take in part of that weight.", "The d shell of La is wide enough to take in part of the neighbours' states, so its weight in the filled states can be too high.", "The f shell of La is empty in the free atom, so its count is mixed in from other states, and its weight in the filled states depends much on the projection.", "r²SCAN puts the empty f levels of La too low, so their share of the lowest empty states can be too high.", "The remaining notes are on the crystal's structure and ground state.", "The gap in r²SCAN is typically 20 to 30% too narrow, by our tests."], "caution": "The crystal's structure or ground state is in some doubt; see the notes after the results.", "structure": {"cell": {"a": 8.123, "b": 4.049, "c": 5.787}, "sites": [["La", "4c", 0.1276, 0.25, 0.2152], ["O", "4c", 0.3633, 0.25, 0.4867], ["F", "4c", 0.3922, 0.25, 0.987]], "relaxed_in": "r²SCAN", "starting_structure": "a calculated one from the Open Quantum Materials Database"}, "values": {"filled_shells": {"La 5d": {"electrons_per_atom": 1.1, "centre_eV": -2.1, "lower_mark_eV": -4.4, "upper_mark_eV": -0.5}, "La 4f": {"electrons_per_atom": 0.2, "centre_eV": -1.08, "lower_mark_eV": -3.8, "upper_mark_eV": -0.1}, "O 2p": {"electrons_per_atom": 4.8, "centre_eV": -0.77, "lower_mark_eV": -1.6, "upper_mark_eV": -0.1}, "F 2p": {"electrons_per_atom": 5.5, "centre_eV": -3.77, "lower_mark_eV": -4.4, "upper_mark_eV": -3.0}}, "shares_within_0.3_eV_of_the_valence_band_top_percent": {"O 2p": 84, "La 5d": 4, "La 4f": 4, "F 2p": 2, "the rest": 5}, "shares_within_0.3_eV_of_the_conduction_band_bottom_percent": {"La 4f": 50, "La 5d": 40, "O 2p": 5, "F 2p": 2, "the rest": 3}, "shares_of_the_highest_filled_state_percent": {"O 2p": 86, "La 4f": 3, "La 5d": 3, "F 2p": 2, "the rest": 5}, "shares_of_the_lowest_empty_state_percent": {"La 5d": 47, "La 4f": 42, "O 2p": 8, "F 2p": 2, "the rest": 1}}, "ground_state": {"method": "r²SCAN", "program": "our DFT code", "energy_above_hull_meV_per_atom": 16, "magnetic_order": "none"}, "notes_on_the_results": {"notes": ["The remaining notes are on the crystal's structure and ground state.", "The crystal lies 16 meV per atom above another structure of this formula, one from the Materials Project in space group P4/nmm."]}, "run_times": {"this_property": ["Our DFT code, r²SCAN single point with density of states (12 atoms, 90 k-points, 980-point k-mesh for the density of states): 12 s on 16 vCPUs (AMD EPYC)."]}}